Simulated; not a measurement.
{"formula": "BaBPO5", "space_group": "P3_121", "property": "vacancy", "of": {"defect": "O vacancy", "site": ["O", "6c", 0.1432, 0.5702, 0.2994], "charge": 0}, "method": {"name": "r²SCAN supercell, relaxed in a fixed cell", "program": "dft", "known_error": "In 25 pure metals the vacancy's energy was 0.3 eV from the measured one on average and up to 1.1 eV off, and O's in twelve oxides 0.8 eV and up to 1.9; no alloy or metallic compound was checked, and of magnetic compounds only two oxides, whose O vacancies were 0.3 and 0.9 eV too high."}, "notes": ["It is in a supercell of 72 atoms that repeats every 10.0 Å.", "In the compound the chemical potential of O is at most its element's, and wherever it is lower, the vacancy costs less by as much.", "Only the neutral defect was calculated, though in a crystal with a gap a charged one may cost less.", "An element's sites are numbered in the order in which the structure lists them.", "The remaining notes are on the crystal's structure and ground state.", "The gap in r²SCAN is typically 20 to 30% too narrow, by our tests."], "structure": {"cell": {"a": 7.136, "c": 6.996}, "sites": [["Ba", "3a", 0.3939, 0, "1/3"], ["B", "3a", 0.9068, 0, "1/3"], ["P", "3b", 0.389, 0, "5/6"], ["O", "3b", 0.9596, 0, "5/6"], ["O", "6c", 0.1391, 0.3216, 0.0368], ["O", "6c", 0.1432, 0.5702, 0.2994]], "relaxed_in": "r²SCAN", "starting_structure": "a calculated one from the Materials Project"}, "values": {"formation_energy_with_its_atom_put_in_its_element_eV": 4.65, "the_same_with_no_atom_moved_eV": 5.0, "element_as": "O₂ molecules", "change_of_net_moment_muB": 0.0}, "ground_state": {"method": "r²SCAN", "program": "dft", "energy_above_hull_meV_per_atom": 0, "magnetic_order": "none"}, "notes_on_the_results": {"notes": ["Of the sites that DFT relaxed, the cheapest is O3.", "Relaxing moves the nearest atom, P, by 0.16 Å inwards.", "The crystal's gap in r²SCAN is 6.40 eV, and the vacancy leaves 2.0 electrons in it, about 1.0 eV above the valence band. Its empty levels lie down to about 0.2 eV under the conduction band.", "A learned potential (PET-OMat) gave DFT its first guesses, and found no other low minimum by pushing the atoms around this vacancy. Also relaxed: O2, 0.50 eV higher (its largest move is O's 0.84 Å, its shortest new contact is B–P at 2.12 Å and its highest filled level lies about 0.6 eV above the valence band). A further site was relaxed only with that potential, which puts O1 higher, though it can misrank them."]}, "run_times": {"this_property": ["The learned potential PET-OMat, relaxations of a supercell with a vacancy (71 atoms, 3 defect positions): 97 s on 16 vCPUs (AMD EPYC).", "r²SCAN relaxation in a fixed cell, 4 runs (9 k-points): from 33 s (71 atoms, 6 steps) to 82 s (71 atoms, 12 steps) on 16 vCPUs (Intel Xeon), summing to 3.5 min.", "r²SCAN single point, 9 runs (71 atoms): from 18 s (9 k-points) to 65 s (9 k-points, spin-polarised) on 16 vCPUs, summing to 6.7 min.", "r²SCAN single point, 2 runs (24 atoms): 20 s (3×3×3 k-mesh) and 38 s (81 k-points) on 4 vCPUs (Intel Xeon).", "Together these used 3.2 vCPU-hours.", "Its runs, timed or not, include those on the perfect crystal, but not any shared ones behind its element's energy."]}}